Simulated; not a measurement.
{"formula": "SrCa4Ir", "space_group": "Immm", "property": "relaxed structure and formation energy", "method": {"name": "r²SCAN", "program": "our DFT code", "known_error": "On alloys and other crystals with few anions or none in our tests, it missed measured formation enthalpies by 0.05 eV per atom and volumes by 1.5% on average. Its competing phases and elements may have used any of our builds. Put on one zero, their energies agreed within 0.13 meV per atom in nine of ten, but about one magnetic run in fifty ended in another state."}, "notes": ["A learned potential took the relaxation's first steps, and DFT finished it. No distortion of lower symmetry was looked for, except any that an order of spins or orbitals brings, so the crystal may be unstable against one.", "The values with spin–orbit coupling rest on a further run, with no atom moved. All the others leave it out. In our tests on six compounds, our DFT code and VASP differed by 0.01 eV per atom on average in the coupling's effect on the formation energy.", "The hull is built from a list of measured and predicted phases of these elements, in the same method. Most of those were relaxed by a learned potential and then loosely by DFT, which in a few left the potential's cell as it was.", "In our tests the cohesive energies of 22 transition metals missed by 0.4 eV per atom on average, and a compound carries its elements' errors in proportion.", "The states at the Fermi level are averaged over about 0.1 eV.", "A label such as Ca1 counts that element's sites, in the structure's order.", "The formation energy is relative to fcc Sr (ferromagnetic in r²SCAN, unlike the real metal; the moments lower that metal by about 8 meV per Sr atom), fcc Ca and fcc Ir.", "Our list of phases has no other structure of this formula, so none was compared."], "structure": {"cell": {"a": 6.338, "b": 7.962, "c": 18.245}, "sites": [["Sr", "4i", 0, 0, 0.2074], ["Ca", "4g", 0, 0.2184, 0], ["Ca", "4j", 0.5, 0, 0.3608], ["Ca", "8l", 0, 0.2413, 0.4023], ["Ir", "4f", 0.2829, 0.5, 0]], "relaxed_in": "r²SCAN", "before_relaxation": {"source": "a calculated one from the Alexandria database", "space_group": "Immm", "cell": {"a": 6.348, "b": 8.003, "c": 17.877}, "sites": [["Sr", "4i", 0, 0, 0.2054], ["Ca", "4g", 0, 0.217, 0], ["Ca", "4j", 0.5, 0, 0.3574], ["Ca", "8l", 0, 0.2395, 0.4007], ["Ir", "4f", 0.276, 0.5, 0]]}}, "values": {"formation_energy_eV_per_atom": -0.182, "energy_above_hull_meV_per_atom": 48, "cohesive_energy_eV_per_atom": 3.06, "band_gap_eV": 0.0, "states_at_fermi_level_per_eV_per_atom": 0.77, "unenhanced_sommerfeld_coefficient_mJ_per_K2_per_mol_of_atoms": 1.82, "density_g_per_cm3": 3.18, "volume_Å3_per_atom": 38.36, "magnetic_order": "none", "formation_energy_with_spin_orbit_eV_per_atom": -0.172, "band_gap_with_spin_orbit_eV": 0.0, "states_at_fermi_level_with_spin_orbit_per_eV_per_atom": 0.78, "dimensions_of_bonding": 3, "is_polar": false, "nearest_neighbours_Å": {"Ir–Ir": 2.75, "Ca–Ir": 2.87, "Sr–Ca": 4.04}, "neighbours": {"Sr": "12 Ca at 4.04 to 4.28 Å [distorted anticuboctahedron]", "Ca1": "2 Ir at 2.87 Å (77° apart), 7 Ca (2 at 3.39, 1 at 3.48 and 4 at 3.65 Å) and 2 Sr at 4.16 Å", "Ca2": "2 Ir at 3.11 Å, 6 Ca (2 at 3.39 and 4 at 3.78 Å) and 4 Sr (2 at 4.17 and 2 at 4.23 Å)", "Ca3": "2 Ir at 2.96 Å (55° apart), 7 Ca at 3.57 to 4.12 Å and 3 Sr (1 at 4.04 and 2 at 4.28 Å)", "Ir": "1 Ir at 2.75 Å and 8 Ca (2 at 2.87, 4 at 2.96 and 2 at 3.11 Å)"}, "lowest_mixture_of_other_formulas": [{"formula": "Ca4Ir", "space_group": "I4_1/amd", "share_of_atoms": 0.833, "formation_energy_eV_per_atom": -0.276, "structure_is_by_analogy": true}, {"formula": "Sr", "share_of_atoms": 0.167}], "energy_above_that_mixture_meV_per_atom": 48}, "notes_on_the_results": {"notes": ["The relaxation ended with a net 0.07 μB in its cell of 12 atoms, which counts as only a trace, so the final run had no spin."]}, "run_times": {"relaxation_and_ground_state": ["The learned potential PET-MAD, first guess at the structure, which DFT may not use (12 atoms): 12 s on 4 vCPUs (AMD EPYC).", "Our DFT code, r²SCAN single point, 3 runs (12 atoms): from 20 s (72 k-points, light settings) to 51 s (72 k-points, spin-polarised, light settings) on 4 vCPUs (AMD EPYC), summing to 1.9 min.", "Our DFT code, r²SCAN relaxation, 3 runs (12 atoms): from 18 s (200 k-points, 4 steps) to 91 s (80 k-points, spin-polarised, 7 steps) on 16 vCPUs (AMD EPYC), summing to 3.1 min.", "Our DFT code, r²SCAN single point with band energies (12 atoms, 120 k-points, bands at 108 k-points): 14 s on 16 vCPUs (AMD EPYC).", "Our DFT code, r²SCAN single point with density of states (12 atoms, 48 k-points, 384-point k-mesh for the density of states): 11 s on 16 vCPUs (AMD EPYC).", "Our DFT code, r²SCAN+SOC single point with density of states (12 atoms, 48 k-points, 384-point k-mesh for the density of states): 56 s on 16 vCPUs (AMD EPYC).", "Together these used 80 vCPU-minutes."]}}